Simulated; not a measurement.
{"material": "amorphous Zr₀.₆Al₀.₄O₁.₈ on InSb", "family": "amorphous insulators on silicon, germanium and other cubic channels", "design": {"channel": "InSb", "host": "Zr", "guest": "Al", "share": 0.4, "nitrogen": 0}, "what": "one periodic stack of amorphous Zr₀.₆Al₀.₄O₁.₈ and InSb(001), with two interfaces", "formula": "Al26In48Zr39O129Sb40", "method": "A stack is periodic, with two abrupt interfaces on InSb(001), and has no native oxide, interlayer, hydrogen or fixed charge. Both of the channel's faces end in In. The insulator has just enough extra anions to take the electrons of the faces' cut bonds. The insulator was melted and quenched between the faces by the learned potential PET-MAD, with every mass set to 25 u, under restraints that keep the channel whole, its back bonds free of anions, the anions apart and the film unpolarised. Then r²SCAN relaxed it for up to about eight steps at one k-point, with the channel's inner planes held, and lined up the two sides by the potentials at their atoms. The insulator's edges are medians over 6 cells of the glass alone, which PET-MAD quenched and r²SCAN relaxed. They are from PBE0 with 1/ε∞ of exact exchange, in one snapshot of PET-MAD's zero-point and 300 K vibrations. The channel's edges are HSE06's at r²SCAN's lattice, with the valence edge raised as spin–orbit coupling raises r²SCAN's. The code is our DFT code, but for the channel's lattice and spin–orbit shift and the glass's ε∞, which are VASP's.", "check_against_measurements": {"summary": "This method failed its check, against internal photoemission from one group on 12 channels and photoemission from seven groups on silicon. Between channels, a change in the insulator's conduction edge over the channel's valence edge was 0.68 eV off (root mean square), where 0.5 was allowed and predicting no change gives 0.70. A change of insulator was 0.69 eV off for electrons, against 0.64, and 0.87 for holes, against 0.92. Without silica, both were about twice as far off as predicting no change. Against internal photoemission, the conduction edges of insulators other than silica lay 0.5 eV too low on silicon, on average, and 0.5 eV too high on germanium. Barriers for holes were 0.7 eV too high on average, and Al₂O₃'s and HfO₂'s on silicon 0.9 to 2.3 eV too high. Nine of the alloy channels weren't compared, SiGe among them. The channel's gap, which the barrier for electrons subtracts, is unchecked, as are the density, the permittivity and the bonds.", "properties": {}}, "caveats": ["The potential feels no long-range field, and it sets where the ions near the interface end up, and so the interface's dipole. Melting eight pairs again in r²SCAN moved their mean barriers by up to 0.7 eV, and the standard errors leave that out.", "A stack has a gap if r²SCAN gives it over 0.3 eV at its one k-point. The others are averaged in, and the mean is unsound if they are the majority.", "By our own rule, a cell is partly crystallised if its cations' strongest Bragg peak is over half a perfect crystal's. Glassy ones have 0.15 to 0.4 of it, and some lie between.", "The hybrid's gaps of these glasses can miss those of real films by about 2 eV either way. Silica's is 9.9 eV against a measured 8.9 (Afanas'ev and Stesmans, 2000)."], "caution": "Some of these results are doubtful; see the notes after them.", "this_stack": {"electron_barrier_ev": 3.321, "hole_barrier_ev": 2.739, "r2scan_gap_at_one_k_point_ev": 1.098}, "mean_of_all_stacks": {"electron_barrier_ev": 2.951, "hole_barrier_ev": 3.113, "percent_with_a_gap": 100.0}, "partly_crystallised": false, "strongest_bragg_peak_of_the_cations": 0.135, "mean_atom_of_the_channel_faces": {"bonds_to_insulator_anions": 2.25, "bonds_to_insulator_cations": 0.062, "bonds_along_the_face": 0.0, "share_with_under_four_bonds": 0.0}, "largest_force_left_ev_angstrom": 0.114, "quench_ps": 13.8, "structure_from_learned_potential": {"lattice_angstrom": [[13.113, 0.0, 0.0], [0.0, 13.113, 0.0], [0.0, 0.0, 33.349]], "sites_fractional": [["In", 0.9898, 0.9651, 0.4876], ["In", 0.2899, 0.2917, 0.4816], ["In", 0.0344, 0.5383, 0.4801], ["In", 0.2348, 0.7548, 0.4958], ["In", 0.5156, 0.0198, 0.4945], ["In", 0.7372, 0.2137, 0.5149], ["In", 0.4975, 0.4985, 0.4772], ["In", 0.7799, 0.7693, 0.495], ["Sb", 0.1292, 0.3786, 0.4388], ["Sb", 0.3809, 0.1252, 0.442], ["Sb", 0.1286, 0.8691, 0.4364], ["Sb", 0.3719, 0.6439, 0.4422], ["Sb", 0.6417, 0.3611, 0.4475], ["Sb", 0.8697, 0.126, 0.4523], ["Sb", 0.632, 0.8785, 0.4476], ["Sb", 0.8712, 0.6304, 0.4405], ["In", 0.9946, 0.2457, 0.3957], ["In", 0.253, 0.0031, 0.3924], ["In", 0.9973, 0.7478, 0.3906], ["In", 0.2568, 0.5082, 0.3928], ["In", 0.5083, 0.2556, 0.3942], ["In", 0.7532, 0.005, 0.3957], ["In", 0.5057, 0.7575, 0.3942], ["In", 0.7457, 0.4941, 0.3943], ["Sb", 0.125, 0.125, 0.344], ["Sb", 0.375, 0.375, 0.344], ["Sb", 0.125, 0.625, 0.344], ["Sb", 0.375, 0.875, 0.344], ["Sb", 0.625, 0.125, 0.344], ["Sb", 0.875, 0.375, 0.344], ["Sb", 0.625, 0.625, 0.344], ["Sb", 0.875, 0.875, 0.344], ["In", 0.0, 0.0, 0.2949], ["In", 0.25, 0.25, 0.2949], ["In", 0.0, 0.5, 0.2949], ["In", 0.25, 0.75, 0.2949], ["In", 0.5, 0.0, 0.2949], ["In", 0.75, 0.25, 0.2949], ["In", 0.5, 0.5, 0.2949], ["In", 0.75, 0.75, 0.2949], ["Sb", 0.125, 0.375, 0.2458], ["Sb", 0.375, 0.125, 0.2458], ["Sb", 0.125, 0.875, 0.2458], ["Sb", 0.375, 0.625, 0.2458], ["Sb", 0.625, 0.375, 0.2458], ["Sb", 0.875, 0.125, 0.2458], ["Sb", 0.625, 0.875, 0.2458], ["Sb", 0.875, 0.625, 0.2458], ["In", 0.0, 0.25, 0.1966], ["In", 0.25, 0.0, 0.1966], ["In", 0.0, 0.75, 0.1966], ["In", 0.25, 0.5, 0.1966], ["In", 0.5, 0.25, 0.1966], ["In", 0.75, 0.0, 0.1966], ["In", 0.5, 0.75, 0.1966], ["In", 0.75, 0.5, 0.1966], ["Sb", 0.125, 0.125, 0.1474], ["Sb", 0.375, 0.375, 0.1474], ["Sb", 0.125, 0.625, 0.1474], ["Sb", 0.375, 0.875, 0.1474], ["Sb", 0.625, 0.125, 0.1474], ["Sb", 0.875, 0.375, 0.1474], ["Sb", 0.625, 0.625, 0.1474], ["Sb", 0.875, 0.875, 0.1474], ["In", 0.0094, 0.9917, 0.0997], ["In", 0.2564, 0.2418, 0.098], ["In", 0.9943, 0.5031, 0.0987], ["In", 0.2588, 0.7464, 0.0982], ["In", 0.5044, 0.9959, 0.0966], ["In", 0.7442, 0.2554, 0.1001], ["In", 0.5045, 0.4981, 0.0984], ["In", 0.7473, 0.7524, 0.0941], ["Sb", 0.1126, 0.361, 0.0569], ["Sb", 0.3887, 0.1241, 0.0447], ["Sb", 0.1447, 0.8826, 0.05], ["Sb", 0.4002, 0.6374, 0.0494], ["Sb", 0.6345, 0.382, 0.0473], ["Sb", 0.8651, 0.1133, 0.0581], ["Sb", 0.634, 0.8884, 0.042], ["Sb", 0.8735, 0.6203, 0.0428], ["In", 0.961, 0.2497, 0.01], ["In", 0.2937, 0.9755, 0.9945], ["In", 0.0356, 0.7329, 0.0091], ["In", 0.2404, 0.5114, 0.0277], ["In", 0.532, 0.2409, 0.9972], ["In", 0.7452, 0.049, 0.9925], ["In", 0.5144, 0.7682, 0.9883], ["In", 0.786, 0.4658, 0.9913], ["O", 0.6563, 0.9283, 0.8873], ["O", 0.0515, 0.4948, 0.6183], ["O", 0.8733, 0.9438, 0.8634], ["Zr", 0.3911, 0.8825, 0.5865], ["O", 0.9385, 0.5345, 0.8006], ["O", 0.4634, 0.3013, 0.8228], ["O", 0.8441, 0.4273, 0.614], ["Zr", 0.1117, 0.586, 0.5715], ["O", 0.451, 0.5013, 0.7479], ["Al", 0.1781, 0.7729, 0.6362], ["O", 0.3764, 0.4165, 0.5018], ["Zr", 0.2989, 0.3184, 0.9435], ["O", 0.1404, 0.6307, 0.5113], ["O", 0.2233, 0.2651, 0.8241], ["O", 0.6129, 0.5981, 0.72], ["Al", 0.205, 0.6612, 0.872], ["O", 0.4186, 0.1341, 0.8817], ["O", 0.9287, 0.714, 0.8483], ["O", 0.7611, 0.3454, 0.5519], ["O", 0.2834, 0.9966, 0.819], ["O", 0.467, 0.8126, 0.7152], ["Zr", 0.8251, 0.0286, 0.6052], ["O", 0.536, 0.366, 0.5887], ["O", 0.8219, 0.0984, 0.8013], ["O", 0.2958, 0.2817, 0.7447], ["O", 0.3347, 0.3259, 0.6156], ["O", 0.6678, 0.558, 0.6029], ["O", 0.8123, 0.951, 0.9488], ["O", 0.2568, 0.4522, 0.9679], ["Zr", 0.1214, 0.9374, 0.7626], ["Zr", 0.3741, 0.4221, 0.5643], ["O", 0.0524, 0.8564, 0.8825], ["Zr", 0.3363, 0.8451, 0.8093], ["O", 0.6595, 0.1749, 0.9696], ["Zr", 0.1645, 0.364, 0.6308], ["Zr", 0.7507, 0.8255, 0.9195], ["O", 0.8633, 0.3465, 0.8083], ["Al", 0.3778, 0.5131, 0.6565], ["O", 0.1419, 0.685, 0.6725], ["Zr", 0.083, 0.2471, 0.7341], ["Al", 0.1026, 0.8955, 0.9297], ["O", 0.343, 0.3526, 0.8877], ["O", 0.0234, 0.3042, 0.6004], ["O", 0.4171, 0.1973, 0.6833], ["Al", 0.7449, 0.1064, 0.7548], ["O", 0.7317, 0.8003, 0.7431], ["Zr", 0.9872, 0.8309, 0.5719], ["O", 0.8471, 0.8534, 0.5992], ["Zr", 0.4587, 0.6548, 0.7383], ["O", 0.172, 0.1058, 0.5386], ["Zr", 0.7561, 0.2596, 0.9284], ["O", 0.1361, 0.3088, 0.6823], ["O", 0.1802, 0.7112, 0.589], ["O", 0.0323, 0.4782, 0.9441], ["Zr", 0.5872, 0.4464, 0.7125], ["O", 0.0015, 0.1567, 0.8811], ["Zr", 0.3932, 0.363, 0.7753], ["O", 0.5458, 0.3377, 0.7502], ["O", 0.4562, 0.7111, 0.9312], ["Al", 0.6131, 0.8814, 0.6412], ["O", 0.7621, 0.187, 0.7124], ["Zr", 0.776, 0.7099, 0.6008], ["Zr", 0.3439, 0.81, 0.9173], ["Al", 0.8754, 0.1052, 0.6908], ["Al", 0.7033, 0.668, 0.7531], ["O", 0.03, 0.2059, 0.7992], ["O", 0.0226, 0.6723, 0.7431], ["O", 0.4395, 0.1306, 0.7708], ["O", 0.6306, 0.2933, 0.8914], ["O", 0.3653, 0.6233, 0.6881], ["O", 0.2549, 0.1745, 0.9604], ["O", 0.7151, 0.414, 0.9396], ["Al", 0.9159, 0.4425, 0.8406], ["O", 0.2316, 0.9256, 0.9369], ["O", 0.5906, 0.1433, 0.5227], ["Zr", 0.1368, 0.1428, 0.9254], ["O", 0.4112, 0.9249, 0.8759], ["O", 0.0629, 0.8515, 0.6289], ["Zr", 0.6818, 0.4091, 0.6005], ["O", 0.4731, 0.424, 0.6709], ["O", 0.5352, 0.7697, 0.8584], ["O", 0.8229, 0.0104, 0.7267], ["O", 0.6123, 0.1788, 0.6354], ["O", 0.8988, 0.8592, 0.5172], ["O", 0.9608, 0.0441, 0.5766], ["Al", 0.2065, 0.9735, 0.5453], ["O", 0.2968, 0.4626, 0.8086], ["O", 0.4201, 0.5457, 0.6081], ["Zr", 0.9231, 0.3709, 0.5638], ["O", 0.6532, 0.4131, 0.8235], ["Zr", 0.0272, 0.6708, 0.8007], ["O", 0.181, 0.1005, 0.7571], ["O", 0.1716, 0.2006, 0.6115], ["O", 0.362, 0.6813, 0.7842], ["O", 0.2416, 0.7004, 0.9266], ["O", 0.2098, 0.5601, 0.7419], ["Al", 0.569, 0.6919, 0.9017], ["Zr", 0.5318, 0.6296, 0.5827], ["O", 0.6715, 0.9752, 0.6102], ["Zr", 0.9266, 0.6638, 0.6994], ["O", 0.0782, 0.6442, 0.8935], ["O", 0.6683, 0.8777, 0.8133], ["O", 0.3001, 0.834, 0.6417], ["O", 0.8754, 0.3425, 0.9715], ["O", 0.8746, 0.6313, 0.6391], ["Zr", 0.5886, 0.0913, 0.5827], ["Al", 0.7149, 0.2232, 0.6652], ["O", 0.1694, 0.6349, 0.8197], ["O", 0.2147, 0.0921, 0.8777], ["O", 0.0584, 0.0049, 0.8168], ["O", 0.9569, 0.2428, 0.5324], ["O", 0.3105, 0.2723, 0.5421], ["Zr", 0.0493, 0.1666, 0.57], ["O", 0.2831, 0.7698, 0.8589], ["O", 0.6313, 0.027, 0.7584], ["O", 0.996, 0.4837, 0.5368], ["Zr", 0.1582, 0.1279, 0.8193], ["O", 0.818, 0.611, 0.7341], ["O", 0.5766, 0.7236, 0.7754], ["O", 0.6619, 0.9055, 0.6887], ["O", 0.747, 0.1199, 0.567], ["Al", 0.6583, 0.3344, 0.782], ["O", 0.4805, 0.9076, 0.6387], ["O", 0.0917, 0.9097, 0.5364], ["O", 0.5873, 0.5637, 0.8898], ["O", 0.9383, 0.5022, 0.6928], ["Al", 0.2653, 0.5833, 0.7866], ["O", 0.2292, 0.4724, 0.5724], ["O", 0.8664, 0.3213, 0.8868], ["O", 0.0456, 0.0161, 0.9394], ["O", 0.868, 0.7358, 0.9237], ["Al", 0.6416, 0.7456, 0.8248], ["O", 0.5781, 0.0513, 0.8368], ["O", 0.9844, 0.1605, 0.7105], ["O", 0.3986, 0.8714, 0.9731], ["O", 0.7151, 0.7237, 0.8721], ["Al", 0.9881, 0.7398, 0.9017], ["Zr", 0.1574, 0.566, 0.9412], ["O", 0.9132, 0.0021, 0.6569], ["O", 0.4487, 0.1585, 0.5977], ["O", 0.0451, 0.2352, 0.9591], ["Zr", 0.9029, 0.2093, 0.8327], ["O", 0.6424, 0.7574, 0.6226], ["Al", 0.2227, 0.5939, 0.6932], ["O", 0.4498, 0.2915, 0.9482], ["O", 0.0454, 0.79, 0.9521], ["O", 0.2343, 0.843, 0.7664], ["Zr", 0.5875, 0.8761, 0.7512], ["Al", 0.7864, 0.8885, 0.7096], ["O", 0.9971, 0.364, 0.7459], ["Zr", 0.4756, 0.2674, 0.8797], ["Al", 0.3381, 0.0384, 0.8654], ["Al", 0.9909, 0.8999, 0.6698], ["O", 0.9745, 0.686, 0.5696], ["O", 0.0689, 0.9229, 0.7099], ["O", 0.2459, 0.4872, 0.6595], ["Zr", 0.3408, 0.1305, 0.7285], ["O", 0.7341, 0.6533, 0.8052], ["O", 0.4946, 0.9771, 0.5562], ["O", 0.4779, 0.898, 0.7982], ["O", 0.024, 0.829, 0.7959], ["O", 0.039, 0.4076, 0.8601], ["O", 0.6399, 0.7463, 0.9458], ["Zr", 0.7307, 0.0097, 0.8422], ["O", 0.6628, 0.2012, 0.7856], ["O", 0.7901, 0.1301, 0.8796], ["Al", 0.54, 0.9133, 0.8507], ["O", 0.7271, 0.698, 0.5456], ["O", 0.2856, 0.0062, 0.5866], ["O", 0.505, 0.5416, 0.5375], ["O", 0.8221, 0.5209, 0.8665], ["Al", 0.929, 0.5051, 0.6404], ["O", 0.2314, 0.5299, 0.8864], ["O", 0.7305, 0.4068, 0.7444], ["Al", 0.3882, 0.8847, 0.6792], ["Zr", 0.0022, 0.3491, 0.9192], ["Al", 0.9911, 0.9023, 0.8387], ["Zr", 0.6782, 0.452, 0.8786], ["Zr", 0.4802, 0.275, 0.6408], ["Zr", 0.2082, 0.3934, 0.8548], ["Zr", 0.8814, 0.4542, 0.75], ["O", 0.8896, 0.8171, 0.6879], ["Al", 0.812, 0.6485, 0.8489], ["O", 0.4543, 0.7533, 0.5704], ["Zr", 0.2985, 0.1664, 0.5837], ["O", 0.2943, 0.8745, 0.5309], ["O", 0.6658, 0.3538, 0.6608], ["O", 0.3443, 0.9904, 0.705], ["O", 0.142, 0.6164, 0.9991], ["O", 0.8527, 0.1482, 0.9544], ["Al", 0.559, 0.1131, 0.79], ["O", 0.8202, 0.1585, 0.6429], ["O", 0.1609, 0.3047, 0.9073], ["Zr", 0.9029, 0.0513, 0.9134]]}, "structure_after_r2scan": {"lattice_angstrom": [[13.113, 0.0, 0.0], [0.0, 13.113, 0.0], [0.0, 0.0, 33.349]], "sites_fractional": [["In", 0.9785, 0.9596, 0.4909], ["In", 0.2873, 0.2895, 0.481], ["In", 0.0254, 0.5323, 0.4792], ["In", 0.2255, 0.7457, 0.4936], ["In", 0.5113, 0.0161, 0.4935], ["In", 0.7346, 0.2042, 0.5155], ["In", 0.4986, 0.4954, 0.477], ["In", 0.768, 0.7598, 0.499], ["Sb", 0.1272, 0.377, 0.4382], ["Sb", 0.3776, 0.1233, 0.4413], ["Sb", 0.1207, 0.8705, 0.4375], ["Sb", 0.3708, 0.6404, 0.4424], ["Sb", 0.6413, 0.3583, 0.4472], ["Sb", 0.8675, 0.1217, 0.4529], ["Sb", 0.6301, 0.8753, 0.4482], ["Sb", 0.8643, 0.6292, 0.4413], ["In", 0.9925, 0.2427, 0.396], ["In", 0.2492, 0.9997, 0.3926], ["In", 0.9944, 0.7454, 0.3912], ["In", 0.2555, 0.5065, 0.3924], ["In", 0.5069, 0.2542, 0.3941], ["In", 0.7516, 0.0021, 0.3962], ["In", 0.5042, 0.7564, 0.3944], ["In", 0.7435, 0.4919, 0.3939], ["Sb", 0.125, 0.125, 0.344], ["Sb", 0.375, 0.375, 0.344], ["Sb", 0.125, 0.625, 0.344], ["Sb", 0.375, 0.875, 0.344], ["Sb", 0.625, 0.125, 0.344], ["Sb", 0.875, 0.375, 0.344], ["Sb", 0.625, 0.625, 0.344], ["Sb", 0.875, 0.875, 0.344], ["In", 0.0, 0.0, 0.2949], ["In", 0.25, 0.25, 0.2949], ["In", 0.0, 0.5, 0.2949], ["In", 0.25, 0.75, 0.2949], ["In", 0.5, 0.0, 0.2949], ["In", 0.75, 0.25, 0.2949], ["In", 0.5, 0.5, 0.2949], ["In", 0.75, 0.75, 0.2949], ["Sb", 0.125, 0.375, 0.2458], ["Sb", 0.375, 0.125, 0.2458], ["Sb", 0.125, 0.875, 0.2458], ["Sb", 0.375, 0.625, 0.2458], ["Sb", 0.625, 0.375, 0.2458], ["Sb", 0.875, 0.125, 0.2458], ["Sb", 0.625, 0.875, 0.2458], ["Sb", 0.875, 0.625, 0.2458], ["In", 0.0, 0.25, 0.1966], ["In", 0.25, 0.0, 0.1966], ["In", 0.0, 0.75, 0.1966], ["In", 0.25, 0.5, 0.1966], ["In", 0.5, 0.25, 0.1966], ["In", 0.75, 0.0, 0.1966], ["In", 0.5, 0.75, 0.1966], ["In", 0.75, 0.5, 0.1966], ["Sb", 0.125, 0.125, 0.1474], ["Sb", 0.375, 0.375, 0.1474], ["Sb", 0.125, 0.625, 0.1474], ["Sb", 0.375, 0.875, 0.1474], ["Sb", 0.625, 0.125, 0.1474], ["Sb", 0.875, 0.375, 0.1474], ["Sb", 0.625, 0.625, 0.1474], ["Sb", 0.875, 0.875, 0.1474], ["In", 0.0118, 0.9889, 0.0993], ["In", 0.253, 0.2443, 0.0979], ["In", 0.9943, 0.5023, 0.0982], ["In", 0.2559, 0.7496, 0.0969], ["In", 0.5032, 0.9962, 0.097], ["In", 0.7429, 0.256, 0.0998], ["In", 0.5028, 0.5007, 0.0978], ["In", 0.7475, 0.7509, 0.0935], ["Sb", 0.1042, 0.3541, 0.0548], ["Sb", 0.3827, 0.1214, 0.0459], ["Sb", 0.1451, 0.8863, 0.0461], ["Sb", 0.392, 0.6335, 0.0471], ["Sb", 0.6293, 0.3796, 0.0461], ["Sb", 0.8572, 0.1045, 0.0592], ["Sb", 0.6255, 0.8834, 0.0419], ["Sb", 0.8705, 0.6159, 0.0416], ["In", 0.948, 0.2377, 0.0085], ["In", 0.2878, 0.9921, 0.987], ["In", 0.0351, 0.7281, 0.0094], ["In", 0.2353, 0.502, 0.0254], ["In", 0.5224, 0.2364, 0.9977], ["In", 0.7332, 0.0421, 0.9935], ["In", 0.4976, 0.7701, 0.9877], ["In", 0.7793, 0.4587, 0.9897], ["O", 0.6411, 0.9205, 0.887], ["O", 0.046, 0.4851, 0.6187], ["O", 0.8568, 0.935, 0.863], ["Zr", 0.3847, 0.873, 0.5838], ["O", 0.9248, 0.5204, 0.8015], ["O", 0.448, 0.2761, 0.821], ["O", 0.8405, 0.416, 0.6145], ["Zr", 0.1111, 0.5628, 0.5701], ["O", 0.4389, 0.4892, 0.7478], ["Al", 0.1614, 0.764, 0.6341], ["O", 0.3805, 0.4089, 0.5014], ["Zr", 0.2861, 0.3023, 0.9426], ["O", 0.1281, 0.6254, 0.5108], ["O", 0.2075, 0.256, 0.8216], ["O", 0.5985, 0.5875, 0.7202], ["Al", 0.1907, 0.6507, 0.8706], ["O", 0.4017, 0.1212, 0.8838], ["O", 0.9111, 0.702, 0.8482], ["O", 0.7567, 0.3365, 0.5523], ["O", 0.2692, 0.9867, 0.8177], ["O", 0.4505, 0.8011, 0.7146], ["Zr", 0.8171, 0.0141, 0.6048], ["O", 0.5297, 0.3562, 0.588], ["O", 0.8086, 0.0877, 0.8011], ["O", 0.2857, 0.2671, 0.7436], ["O", 0.3295, 0.3193, 0.6137], ["O", 0.6697, 0.5478, 0.6029], ["O", 0.7949, 0.9437, 0.9486], ["O", 0.2454, 0.4378, 0.9657], ["Zr", 0.104, 0.9246, 0.7627], ["Zr", 0.3832, 0.4161, 0.5636], ["O", 0.0357, 0.8457, 0.8817], ["Zr", 0.3217, 0.833, 0.8078], ["O", 0.6488, 0.1686, 0.9701], ["Zr", 0.1608, 0.3502, 0.6322], ["Zr", 0.7357, 0.8168, 0.9194], ["O", 0.8487, 0.3349, 0.8083], ["Al", 0.3763, 0.5055, 0.6536], ["O", 0.1412, 0.6716, 0.6695], ["Zr", 0.0671, 0.232, 0.7336], ["Al", 0.0876, 0.8842, 0.9286], ["O", 0.3303, 0.3389, 0.887], ["O", 0.019, 0.296, 0.6001], ["O", 0.396, 0.1845, 0.6792], ["Al", 0.7316, 0.0947, 0.7549], ["O", 0.7162, 0.788, 0.7435], ["Zr", 0.9806, 0.8084, 0.5721], ["O", 0.8416, 0.8435, 0.5999], ["Zr", 0.445, 0.6426, 0.7382], ["O", 0.1627, 0.0956, 0.5376], ["Zr", 0.7426, 0.2504, 0.9279], ["O", 0.1266, 0.2971, 0.6826], ["O", 0.1291, 0.7112, 0.5855], ["O", 0.0211, 0.4666, 0.9432], ["Zr", 0.575, 0.435, 0.7131], ["O", 0.9857, 0.1476, 0.8819], ["Zr", 0.3781, 0.3494, 0.7748], ["O", 0.5302, 0.324, 0.7497], ["O", 0.4398, 0.7057, 0.9319], ["Al", 0.6036, 0.8682, 0.6401], ["O", 0.7495, 0.1753, 0.7125], ["Zr", 0.7765, 0.6953, 0.5986], ["Zr", 0.3281, 0.8023, 0.9159], ["Al", 0.8596, 0.092, 0.6904], ["Al", 0.6864, 0.6564, 0.7539], ["O", 0.0168, 0.1938, 0.7983], ["O", 0.0071, 0.6615, 0.7435], ["O", 0.4269, 0.1092, 0.766], ["O", 0.6153, 0.2833, 0.8923], ["O", 0.3598, 0.6122, 0.6864], ["O", 0.2435, 0.1492, 0.9585], ["O", 0.7036, 0.4046, 0.939], ["Al", 0.8997, 0.4289, 0.8423], ["O", 0.2163, 0.9183, 0.9337], ["O", 0.5854, 0.138, 0.5219], ["Zr", 0.1194, 0.1274, 0.9234], ["O", 0.3958, 0.9141, 0.8741], ["O", 0.047, 0.842, 0.6303], ["Zr", 0.6772, 0.3999, 0.6011], ["O", 0.4655, 0.4123, 0.67], ["O", 0.5186, 0.7596, 0.8586], ["O", 0.8082, 0.998, 0.7268], ["O", 0.6016, 0.1701, 0.6354], ["O", 0.8884, 0.8512, 0.5184], ["O", 0.9521, 0.0403, 0.5766], ["Al", 0.1956, 0.963, 0.5453], ["O", 0.283, 0.4508, 0.8077], ["O", 0.4252, 0.5403, 0.6065], ["Zr", 0.9177, 0.3632, 0.5641], ["O", 0.6312, 0.4004, 0.8243], ["Zr", 0.0106, 0.6592, 0.8011], ["O", 0.1661, 0.0879, 0.7554], ["O", 0.168, 0.1918, 0.6108], ["O", 0.3474, 0.6701, 0.784], ["O", 0.2282, 0.6901, 0.9248], ["O", 0.2029, 0.548, 0.7398], ["Al", 0.5527, 0.684, 0.9025], ["Zr", 0.5401, 0.6318, 0.5794], ["O", 0.6612, 0.9653, 0.6103], ["Zr", 0.9053, 0.6506, 0.7016], ["O", 0.064, 0.6333, 0.892], ["O", 0.6512, 0.8669, 0.8138], ["O", 0.2867, 0.8207, 0.6369], ["O", 0.8657, 0.3331, 0.9695], ["O", 0.869, 0.6197, 0.6406], ["Zr", 0.5822, 0.0824, 0.582], ["Al", 0.7051, 0.2132, 0.665], ["O", 0.1544, 0.6227, 0.8183], ["O", 0.2005, 0.0835, 0.8756], ["O", 0.0434, 0.996, 0.8169], ["O", 0.9494, 0.2356, 0.5325], ["O", 0.3022, 0.2685, 0.5411], ["Zr", 0.0427, 0.1587, 0.5698], ["O", 0.267, 0.7603, 0.8575], ["O", 0.6197, 0.0141, 0.7593], ["O", 0.9985, 0.4741, 0.5372], ["Zr", 0.1478, 0.1162, 0.8172], ["O", 0.7999, 0.5953, 0.7364], ["O", 0.5605, 0.713, 0.7757], ["O", 0.6464, 0.8929, 0.6888], ["O", 0.7388, 0.1077, 0.5666], ["Al", 0.64, 0.3216, 0.7828], ["O", 0.4699, 0.8913, 0.6373], ["O", 0.0794, 0.9004, 0.5377], ["O", 0.5712, 0.555, 0.8913], ["O", 0.9241, 0.4906, 0.6944], ["Al", 0.2512, 0.5716, 0.7857], ["O", 0.2332, 0.4759, 0.5701], ["O", 0.8551, 0.3135, 0.8857], ["O", 0.028, 0.0035, 0.9383], ["O", 0.8537, 0.7281, 0.9238], ["Al", 0.6249, 0.7351, 0.8253], ["O", 0.5601, 0.0416, 0.8363], ["O", 0.9712, 0.1458, 0.7088], ["O", 0.388, 0.8773, 0.9689], ["O", 0.6985, 0.7139, 0.8727], ["Al", 0.9733, 0.7284, 0.9012], ["Zr", 0.1457, 0.5547, 0.9397], ["O", 0.8969, 0.9886, 0.6573], ["O", 0.4421, 0.1512, 0.5949], ["O", 0.0385, 0.2245, 0.9595], ["Zr", 0.8911, 0.1981, 0.8319], ["O", 0.636, 0.7463, 0.6212], ["Al", 0.2188, 0.5815, 0.6912], ["O", 0.4356, 0.2779, 0.9484], ["O", 0.0342, 0.7774, 0.9511], ["O", 0.2187, 0.8323, 0.7655], ["Zr", 0.5714, 0.8646, 0.7506], ["Al", 0.7703, 0.8765, 0.7098], ["O", 0.979, 0.3471, 0.745], ["Zr", 0.4624, 0.2523, 0.8786], ["Al", 0.3229, 0.0271, 0.8646], ["Al", 0.9731, 0.8861, 0.6704], ["O", 0.915, 0.6762, 0.565], ["O", 0.0496, 0.9101, 0.7107], ["O", 0.2442, 0.4753, 0.6575], ["Zr", 0.3252, 0.1146, 0.7251], ["O", 0.7161, 0.6417, 0.8061], ["O", 0.4891, 0.9687, 0.5545], ["O", 0.4626, 0.8873, 0.7973], ["O", 0.0075, 0.8182, 0.7964], ["O", 0.0262, 0.3953, 0.8599], ["O", 0.6233, 0.7415, 0.946], ["Zr", 0.713, 0.0015, 0.8419], ["O", 0.6476, 0.1886, 0.7855], ["O", 0.7742, 0.1214, 0.8797], ["Al", 0.5246, 0.9029, 0.8498], ["O", 0.6936, 0.6899, 0.5463], ["O", 0.2804, 0.9985, 0.5844], ["O", 0.5102, 0.5319, 0.5371], ["O", 0.8045, 0.5099, 0.8665], ["Al", 0.9236, 0.494, 0.6419], ["O", 0.2186, 0.519, 0.8849], ["O", 0.7139, 0.3941, 0.746], ["Al", 0.3743, 0.8691, 0.6763], ["Zr", 0.9907, 0.3368, 0.919], ["Al", 0.9747, 0.8942, 0.8385], ["Zr", 0.6605, 0.4431, 0.8789], ["Zr", 0.4691, 0.2641, 0.64], ["Zr", 0.1944, 0.3815, 0.8541], ["Zr", 0.8658, 0.4394, 0.7517], ["O", 0.8724, 0.8039, 0.6886], ["Al", 0.7944, 0.6376, 0.8494], ["O", 0.4473, 0.7448, 0.5664], ["Zr", 0.2926, 0.1581, 0.5812], ["O", 0.2811, 0.8616, 0.5313], ["O", 0.6603, 0.3447, 0.661], ["O", 0.3274, 0.9763, 0.7003], ["O", 0.1366, 0.6075, 0.9974], ["O", 0.8411, 0.1403, 0.9546], ["Al", 0.5427, 0.1019, 0.789], ["O", 0.8079, 0.1459, 0.6427], ["O", 0.1491, 0.2897, 0.9061], ["Zr", 0.885, 0.0408, 0.9132]]}, "definitions": "The barrier for holes is the channel's valence edge less the insulator's, and that for electrons is the insulator's conduction edge less the channel's. By our own rule, the glass's valence edge passes over one filled level for every 20 anions, which in oxides usually puts it 0.2 to 0.7 eV under the highest, and with nitrogen can put it further. Its conduction edge passes over up to as many empty levels that are spread over fewer than ten atoms.", "notes_on_the_results": {"caveats": ["The channel has next to no gap in this calculation, and any that the real one has would lower the barrier for electrons."]}, "run_times": ["r²SCAN and HSE06 on the channel's crystal in our DFT code (8 atoms): 59 s on 16 vCPUs (AMD EPYC).", "melt, quench and vibrations of the glass with PET-MAD, 6 runs (112 atoms): 2,454 to 3,212 s each on 4 vCPUs (AMD EPYC).", "r²SCAN relaxation of the glass in our DFT code, 6 runs (112 atoms): 98 to 473 s each on 16 vCPUs (AMD EPYC, Intel Xeon).", "levels of the glass in our DFT code, once with HSE06 and twice with dielectric-dependent PBE0, 6 runs (112 atoms): 279 to 484 s each on 16 vCPUs (AMD EPYC, Intel Xeon).", "melt and quench of the insulator on the channel with PET-MAD, 10 runs (282 atoms): 693 to 4,387 s each on 16 vCPUs (AMD EPYC, Intel Xeon).", "r²SCAN relaxation of the stack in our DFT code, 10 runs (282 atoms): 493 to 1,653 s each on 16 vCPUs (AMD EPYC, Intel Xeon)."]}